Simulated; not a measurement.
{"formula": "CaRhO3", "space_group": "P2_1/m", "property": "plasma frequency and Fermi velocity", "method": {"name": "r²SCAN", "program": "The DFT code and BoltzTraP2 26.3.1", "known_error": "In our tests on 28 metals, its plasma frequencies missed the measured ones by 13% in the median and were mostly too high, most of all in the magnets Fe and FeSn, at 1.7 and 2.6 times the measured."}, "notes": ["BoltzTraP2 interpolated the bands from 3403 irreducible k-points. The sums over the Fermi surface are at 300 K, without spin–orbit coupling. The plasma frequency is Drude's, unscreened. All electrons are taken to have one mean free path λ, which isn't calculated. Correlations that make electrons heavier are left out.", "These are the figures of the magnetic order that is given, and can change much with that order.", "The remaining notes are on the crystal's structure and ground state.", "Without a U, r²SCAN can turn an insulating oxide or halide with moments into a metal.", "r²SCAN can give a metal moments that are too large, or that the real one lacks, and can choose the wrong order."], "caution": "Some of these results are doubtful; see the notes after them.", "structure": {"cell": {"a": 8.851, "b": 3.125, "c": 12.462, "beta": 104.01}, "sites": [["Ca", "2e", 0.0067, 0.25, 0.3502], ["Ca", "2e", 0.331, 0.25, 0.053], ["Ca", "2e", 0.3852, 0.25, 0.3331], ["Rh", "2e", 0.3549, 0.25, 0.8067], ["Rh", "2e", 0.7292, 0.25, 0.4562], ["Rh", "2e", 0.9993, 0.25, 0.8919], ["O", "2e", 0.1251, 0.25, 0.7853], ["O", "2e", 0.1243, 0.25, 0.18], ["O", "2e", 0.1278, 0.25, 0.5478], ["O", "2e", 0.4138, 0.25, 0.5503], ["O", "2e", 0.5799, 0.25, 0.8087], ["O", "2e", 0.6082, 0.25, 0.0857], ["O", "2e", 0.6726, 0.25, 0.294], ["O", "2e", 0.7871, 0.25, 0.6176], ["O", "2e", 0.883, 0.25, 0.0145]], "relaxed_in": "r²SCAN", "starting_structure": "a calculated one from the Materials Project"}, "values": {"plasma_frequency_eV": 0.62, "rms_fermi_velocity_1e5_m_per_s": 0.92, "resistivity_times_mean_free_path_1e-16_ohm_m2": 127, "lowest_plasma_frequency_eV": 0.36, "highest_plasma_frequency_eV": 0.82, "resistivity_times_mean_free_path_along_best_axis_1e-16_ohm_m2": 77.2, "resistivity_times_mean_free_path_along_worst_axis_1e-16_ohm_m2": 300, "spin_polarisation_of_current_percent": -100}, "ground_state": {"method": "r²SCAN", "program": "dft", "energy_above_hull_meV_per_atom": 0, "magnetic_order": "ferromagnetic", "kind_of_order_is_decided_in_this_method": false}, "notes_on_the_results": {"notes": ["The plasma frequency is 0.82 eV along b, 0.60 at 6° from [10−1] and 0.36 at 14° from [101], with a root mean square of 0.62.", "The resistivity times λ is 77.2 × 10⁻¹⁶ Ω m² along b, 137 at 5° from [10−1] and 300 at 14° from [101], with a harmonic mean of 127.", "The mean plasma frequency is 0.00 eV for the majority spin and 0.62 eV for the minority spin, which add in squares. In these sums the two spins have 0.00 and 0.20 states per eV and atom. With one relaxation time, the current's spin polarisation is 100%, in favour of the minority spin.", "In this method it has few carriers, whose number rests on a slight overlap of the bands, so these figures are only rough.", "The remaining notes are on the crystal's structure and ground state.", "The magnetic order is undecided, since the lowest states are too close to rank with confidence.", "The ground state leaves out spin–orbit coupling, which is strong on Rh, and can change or remove the moments, and with them the order and any gap."]}, "run_times": {"this_property": ["r²SCAN single point with band energies, 22 runs (30 atoms, 264 k-points, spin-polarised): from 60 s (bands at 65 k-points) to 2.3 min (bands at 341 k-points) on 16 vCPUs (AMD EPYC), summing to 40 min.", "BoltzTraP2, band interpolation and Boltzmann transport, 4 runs (30 atoms, 15 bands): from 7 s (65 irreducible k-points) to 16 s (1,260 irreducible k-points) on 4 vCPUs (AMD EPYC), summing to 40 s.", "BoltzTraP2, band interpolation and Boltzmann transport (30 atoms, 15 bands, 3,403 irreducible k-points): 32 s on 32 vCPUs (Intel Xeon).", "Together these used 11 vCPU-hours."]}}